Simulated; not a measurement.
{"property": "how strain changes a point defect's energies", "host": "hcp Ti", "formula": "Ti", "defect": "Al on a site of Ti", "symbol": "Al_Ti", "method": "Plane-wave PAW DFT, in a supercell of 96 sites with 6×6×4 k-points, Methfessel–Paxton smearing of 0.2 eV and the defect's own symmetry, at 0 K and without vibrations, dispersion or spin–orbit coupling. It started on that site and was rattled and relaxed, and no other site was searched. PBEsol relaxed the atoms to 0.005 eV/Å without strain, and to 0.01 at each strain of the series. r²SCAN and RPBE each moved the atoms again, without strain. Each method has its own lattice and elastic constants, and its cutoff's middle is 390 eV in PBEsol, 450 eV in r²SCAN and 390 eV in RPBE. Each relaxed cell was searched for lower electronic states of that symmetry. A strained one starts from the unstrained structure and magnetic order, so another form may come lower under strain. Dipoles come from the stress less the perfect supercell's, averaged over the defect's own symmetry.", "known_error": "On about 4×4×4 k-points the main method (PBEsol, or RPBE in Fe, Co and Ni) missed 63 measured volumes of solutes and vacancies in elemental metals by just over 25% of their mean size on average, with every clear sign right, which narrowly fails a mark that was set beforehand. It was worst in iron and for both vacancies that were checked, whose contractions came out about twice the measured ones. No compound was checked. The series' departures from straight lines depend on the k-mesh, and are unsure.", "definitions": "Strain and stress are positive in tension. The conventional cell's a lies along x and its b in the plane of x and y, and tensors are listed as xx, yy, zz, yz, xz and xy. The elastic dipole is minus the formation energy's slope in the strain, with the atoms' chemical potentials fixed. The relaxation volume is that energy's slope in the pressure, where 1 Å³ is 6.24 meV/GPa. It's the crystal's change of volume at a fixed number of sites. An atom's listed neighbours are only its nearest, and may leave out bonds that are over about a tenth longer. Under biaxial strain the crystal is a film on the named plane with a free face, and under uniaxial stress a bar along the named direction with free sides, both by linear elasticity.", "notes": ["In this host the slopes under biaxial strain or uniaxial stress may depend on the k-mesh. In three of eight repeats on a finer k-mesh in non-cubic metals, a single defect's slope under biaxial strain or uniaxial stress moved by 12 to 17%, while its volume held."], "host_crystal": {"space_group": "P6_3/mmc", "a_b_c_Å": {"PBEsol": [2.901, 2.901, 4.589], "r²SCAN": [2.935, 2.935, 4.637], "RPBE": [2.967, 2.967, 4.695]}, "volume_per_atom_Å3": {"PBEsol": 16.72, "r²SCAN": 17.3, "RPBE": 17.89}, "bulk_modulus_GPa": {"PBEsol": 120, "r²SCAN": 118, "RPBE": 106}, "elastic_constants_in_PBEsol_GPa": {"C11": 178, "C12": 95, "C13": 82, "C33": 201, "C44": 41, "C66": 41}}, "structure_in_PBEsol": {"point_group_within_0.04_Å": "-6m2", "in_words": "One Al has 12 Ti at 2.82 to 2.87 Å, and lies on a site of Ti, which in the perfect crystal has 12 neighbours at a mean 2.87 Å.", "nearest_atoms_Å": ["Al 0.00 0.00 0.00", "Ti 1.43 -0.83 2.29", "Ti 1.43 -0.83 -2.29", "Ti 0.00 1.65 2.29", "Ti -1.43 -0.83 2.29", "Ti 0.00 1.65 -2.29", "Ti -1.43 -0.83 -2.29", "Ti -1.46 2.48 0.00", "Ti -2.87 0.02 0.00", "Ti 1.42 -2.50 0.00", "Ti 2.87 0.02 0.00", "Ti -1.42 -2.50 0.00", "Ti 1.46 2.48 0.00"]}, "elastic_dipole_eV": {"PBEsol": [-1.7, -1.7, -0.8, 0.0, 0.0, 0.0], "r²SCAN": [-2.1, -2.1, -0.9, 0.0, 0.0, 0.0], "RPBE": [-1.9, -1.9, -1.0, 0.0, 0.0, 0.0]}, "relaxation_volume_Å3": {"PBEsol": -1.9, "r²SCAN": -2.4, "RPBE": -2.5}, "slopes_of_the_formation_energy": {"meV_per_%_of_biaxial_strain": {"(0 0 1)": {"PBEsol": 27, "r²SCAN": 36, "RPBE": 31}}, "meV_per_%_of_strain_under_uniaxial_stress": {"[1 0 0]": {"PBEsol": 8, "r²SCAN": 11, "RPBE": 10}}}, "agreement_of_the_methods": "Each of the defect's volumes and slopes has 3 methods. Of the 3 that aren't close to zero, they agree on every sign, and their range is a median 26% of the largest size.", "series_in_PBEsol": {"hydrostatic_pressure": {"volume_change_%": [-1.5, 0.0, 1.5], "pressure_GPa": [1.85, 0.0, -1.74], "defect": {"change_in_formation_energy_meV": [-22, 0, 21], "mean_distance_from_Al_to_its_12_nearest_Ti_Å": [2.832, 2.847, 2.861]}}, "biaxial_strain_on_(0 0 1)": {"strain_%": [-2.0, -1.0, 0.0, 1.0, 2.0], "stress_GPa": [-4.26, -2.1, 0.0, 2.02, 3.93], "volume_change_per_unit_strain": 1.18, "defect": {"change_in_formation_energy_meV": [-53, -27, 0, 26, 47], "mean_distance_from_Al_to_its_12_nearest_Ti_Å": [2.826, 2.837, 2.847, 2.855, 2.862]}}, "uniaxial_stress_along_[1 0 0]": {"strain_%": [-1.0, 0.0, 1.0], "stress_GPa": [-1.24, 0.0, 1.11], "volume_change_per_unit_strain": 0.34, "defect": {"change_in_formation_energy_meV": [-6, 0, 10], "mean_distance_from_Al_to_its_12_nearest_Ti_Å": [2.844, 2.847, 2.849]}}}, "run_times": ["PBEsol relaxation, in the DFT code (96 atoms): 28 s on 32 vCPUs (AMD EPYC).", "PBEsol relaxation and search for lower states of the perfect supercell, in the DFT code (96 atoms): 93 s on 32 vCPUs (AMD EPYC).", "PBEsol relaxation and search for lower states, in the DFT code (96 atoms): 295 s on 32 vCPUs (AMD EPYC).", "PBEsol relaxations and searches for lower states under strain of the perfect supercell, in the DFT code, 3 runs (96 atoms): 123 to 207 s each on 32 vCPUs (AMD EPYC).", "PBEsol relaxations and searches for lower states under strain, in the DFT code, 3 runs (96 atoms): 383 to 954 s each on 32 vCPUs (AMD EPYC).", "r²SCAN relaxation and search for lower states of the perfect supercell, in the DFT code (96 atoms): 90 s on 32 vCPUs (AMD EPYC).", "r²SCAN relaxation and search for lower states, in the DFT code (96 atoms): 493 s on 32 vCPUs (AMD EPYC).", "RPBE relaxation and search for lower states of the perfect supercell, in the DFT code (96 atoms): 54 s on 32 vCPUs (AMD EPYC).", "RPBE relaxation and search for lower states, in the DFT code (96 atoms): 272 s on 32 vCPUs (AMD EPYC)."]}